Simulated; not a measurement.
{"formula": "RuAl5", "space_group": "P-62m", "property": "orbital make-up of the electronic states", "method": {"name": "r²SCAN, with Löwdin's projections of the states", "program": "our DFT code", "known_error": "In our tests on 61 crystals, our DFT code and VASP agreed within 0.05 eV on a centre and 1 point on a share nine times in ten, but another choice of orbitals often changes a share by 10 to 60% of itself, and typically moves a centre by 0.1 eV, or by 0.3 for an early metal's d and 0.7 for a metal's p."}, "notes": ["Our DFT code projects the states on free atoms' orbitals, made orthogonal by Löwdin's method, and our own script averages over energy, so counts and shares are approximate.", "A shell's centre is the mean energy of the middle 80% of its filled states, over all its element's atoms, and its marks are the means around their 10% and 90% points. Its count includes its share of the bonds, so a formally empty shell has one too.", "Energies are from the Fermi level, and states are counted down to −12 eV, or −17 for Al 3p. A shell may have gaps between its marks, so its centre is a mean and needn't be a level. Weight in a distant band can pull a mark far out, and the centre too.", "Densities of states are of both spins, and are converged to about 5%, except beside narrow peaks and in dips. Those at the Fermi level are averaged over about 0.1 eV, so beside a steep edge they take in its tail.", "The rest of the states lies in shells that aren't named, such as most elements' outer s, or in no orbital, as between the atoms. Most metals' empty p shells aren't projected on, so their neighbours' counts and shares take in part of that weight."], "caution": "The crystal's structure or ground state is in some doubt; see the notes after the results.", "values": {"filled_shells": {"Ru 4d": {"electrons_per_atom": 7.6, "centre_eV": -3.22, "lower_mark_eV": -5.7, "upper_mark_eV": -1.8}, "Al 3p": {"electrons_per_atom": 2.1, "centre_eV": -5.02, "lower_mark_eV": -9.4, "upper_mark_eV": -1.6}}, "states_at_the_fermi_level_per_eV_per_atom": 0.39, "mean_states_per_eV_per_atom_in_ranges_from_the_fermi_level": {"−1.5 to 0 eV": 0.18, "−0.3 to 0 eV": 0.27, "0 to 0.3 eV": 0.57, "0 to 1.5 eV": 0.48}, "shares_at_the_fermi_level_percent": {"Al 3p": 40, "Ru 4d": 28, "the rest": 33}, "states_at_the_fermi_level_per_eV_per_atom_of_its_element": {"Ru 4d": 0.65, "Al 3p": 0.19}}, "structure": {"cell": {"a": 4.748, "c": 4.493}, "sites": [["Ru", "1a", 0, 0, 0], ["Al", "2c", "1/3", "2/3", 0], ["Al", "3g", 0.3186, 0, 0.5]], "relaxed_in": "r²SCAN", "starting_structure": "a calculated one from the Alexandria database"}, "ground_state": {"method": "r²SCAN", "program": "our DFT code", "energy_above_hull_meV_per_atom": 69, "magnetic_order": "none"}, "notes_on_the_results": {"notes": ["Within 1.5 eV of the Fermi level the density of states, per eV and atom and averaged over about 0.1 eV, is highest (0.61) at +0.20 eV. Within 1.5 eV of the Fermi level it is lowest (0.10) at −0.80 eV.", "The remaining notes are on the crystal's structure and ground state.", "Another structure of this formula, one from Alexandria in space group I4/mcm, lies 11 meV per atom below the crystal."]}, "run_times": {"this_property": ["Our DFT code, r²SCAN single point with density of states (6 atoms, 648 k-points, 3,840-point k-mesh for the density of states): 20 s on 4 vCPUs (AMD EPYC)."]}}